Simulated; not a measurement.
{"formula": "V4RuIr3", "space_group": "Pmc2_1", "property": "magnetic ground state among collinear orders", "method": {"name": "r²SCAN", "program": "dft", "known_error": "On metals of V to Ni other than oxides and halides in our tests, it told rightly whether a magnet has a net moment or is an antiferromagnet in 82 of 96, made strong magnets' net moments 14% too large on average, and gave moments to 13 of 22 that have no magnetic order. Its competing phases and elements may have used any of our builds. Put on one zero, their energies agreed within 0.13 meV per atom in nine of ten, but about one magnetic run in fifty ended in another state."}, "notes": ["The moments are spins alone, and a site's is that within a sphere whose radius is about 0.4 of its atom's shortest bond.", "A label such as V2 counts that element's sites, in the structure's order.", "The values with spin–orbit coupling rest on a further run, with no atom moved and the spins started along c. All the others leave it out.", "Plain r²SCAN's moments in the antiferromagnetic metals that we tested were about right where the measured ones are large, but 1 to 2 μB too high where those are about 2 μB or less. Plain r²SCAN also gives moments, small or large, to many metals that have no magnetic order."], "caution": "Some of these results are doubtful; see the notes after them.", "structure": {"cell": {"a": 5.625, "b": 4.432, "c": 8.734}, "sites": [["V", "4c", 0.2473, 0.0695, 0], ["V", "4c", 0.2475, 0.4352, 0.2121], ["Ru", "2a", 0, 0.0681, 0.7463], ["Ir", "2a", 0, 0.4262, 0.4645], ["Ir", "2b", 0.5, 0.0705, 0.7466], ["Ir", "2b", 0.5, 0.4246, 0.4641]], "relaxed_in": "r²SCAN", "starting_structure": "a calculated one from the Alexandria database"}, "values": {"magnetic_order": "antiferromagnetic", "kind_of_order_is_decided_in_this_method": true, "net_moment_μB_per_formula_unit": 0.0, "site_moments_μB": {"V2": [0.75, -0.75], "V1": [0.61, -0.61], "Ru": [0.08, -0.08]}, "with_spin_orbit": {"sizes_of_spin_moments_μB": {"V": {"from": 0.62, "to": 0.74}}}, "without_it_on_the_same_k_points": {"sizes_of_spin_moments_μB": {"V": {"from": 0.62, "to": 0.75}}}, "list_of_orders": [{"order": "the ground state's order (spins opposed in none of the V1–V1 pairs at 2.78 Å, none of the V2–V2 pairs at 2.84 Å, all of the V1–V2 pairs at 3.34 Å, half at 3.37 Å, none of the V1–V1 pairs at 4.41 Å and all at 4.43 Å)", "energy_meV_per_magnetic_atom": -8.7}, {"order": "spins opposed in none of the V1–V1 pairs at 2.78 Å, none of the V2–V2 pairs at 2.84 Å, none of the V1–V2 pairs at 3.34 Å, all at 3.37 Å, all of the V1–V1 pairs at 4.41 Å and all at 4.43 Å", "energy_meV_per_magnetic_atom": -8.1}, {"order": "spins opposed in none of the V1–V1 pairs at 2.78 Å, all of the V2–V2 pairs at 2.84 Å, none of the V1–V2 pairs at 3.34 Å, all at 3.37 Å, all of the V1–V1 pairs at 4.41 Å and all at 4.43 Å", "energy_meV_per_magnetic_atom": -7.4}, {"order": "parallel spins (0.5 μB on V)", "energy_meV_per_magnetic_atom": 0}]}, "ground_state": {"method": "r²SCAN", "program": "dft", "energy_above_hull_meV_per_atom": 0}, "notes_on_the_results": {"notes": ["By their coarse meshes of k-points, the list's energies can be several meV off.", "The crystal's relaxation began in space group Pmma with 16 atoms in the primitive cell, and didn't keep that symmetry.", "Spins are parallel out to 2.84 Å, and opposed in all of the V1–V2 pairs at 3.34 Å and in half at 3.37 Å.", "No state is clearly lower than this one, of those found from 70 collinear starts. The list's distances and energies, per V, are from rougher runs with fewer k-points, on one structure close to the final one. With the two compared states relaxed and with the full k-points, this state lies 8.6 meV per V below parallel spins. With the full k-points, and relaxed, the order that promised the most (at −7.4 in the rougher runs) lies 0.7 meV per V below this state. The list leaves out further states, from −5.1 up.", "Parallel spins gain 147 meV per V by a distortion that changes the crystal's symmetry, to which an opposed order led, and the comparison allows for that."]}}